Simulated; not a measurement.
{"formula": "MgZn2N2", "space_group": "P-3m1", "property": "point defect", "of": {"defect": "Mg vacancy"}, "method": {"name": "HSE06 supercell at one k-point, with the atoms held where r²SCAN left them after a search in PBEsol, and corrected for its size", "program": "VASP 6.6.1, with our DFT code for the band gap and the permittivities, and pydefect 0.10.1 for the correction"}, "notes": ["Charges from +2 to −2 were calculated, in a supercell of 90 atoms whose images lie 9.9 Å apart. There, at one mean-value k-point, away from Γ, VASP relaxed 17 defect structures with PBEsol, and then, with r²SCAN, the best at each charge that the defect held. A relaxation stops, often at its first step in the second functional, once it is predicted to gain under 4 meV more in the first or 8 meV in the second, and that gain is counted. One that runs out of steps may have up to 50 meV left. The size correction (after Kumagai and Oba) uses a static permittivity of 18 to 59 by axis.", "At a charge of 0 or above, the vacancy's holes can bond the anions around it in many ways. So further starting structures brought those anions together, or moved one towards the empty site. The most promising new structures, if any, were also relaxed in r²SCAN, and count where it finds them clearly lower. A still lower one isn't ruled out.", "A shallow level's depth isn't the hybrid's own, since the model takes its mass and permittivity from the study in r²SCAN."], "caution": "Some of these results are doubtful; see the notes after them.", "values": {"host_band_gap_eV": 1.45, "stable_charges": [0, -1, -2], "further_charges_may_be_stable": true, "transition_levels": [{"charges": "0/-1", "above_valence_band_eV": 0.01, "below_conduction_band_eV": 1.44, "kind": "shallow acceptor"}, {"charges": "-1/-2", "above_valence_band_eV": 0.06, "below_conduction_band_eV": 1.39, "kind": "shallow acceptor"}]}, "structure": {"cell": {"a": 3.309, "c": 5.73}, "sites": [["Mg", "1a", 0, 0, 0], ["Zn", "2d", "1/3", "2/3", 0.3476], ["N", "2d", "1/3", "2/3", 0.7665]], "relaxed_in": "r²SCAN", "starting_structure": "a calculated one from the Alexandria database"}, "ground_state": {"method": "r²SCAN", "program": "our DFT code", "energy_above_hull_meV_per_atom": 30, "magnetic_order": "none"}, "notes_on_the_results": {"notes": ["VASP then ran HSE06 on three of the defect's structures and on the perfect cell, with the atoms held. Those are the states that were stable in r²SCAN or might become so, and the hybrid hasn't tested any other charge. The valence-band top is the perfect cell's highest level, moved by r²SCAN's step from its k-point to the true top, and the gap of 1.5 eV is HSE06's by our DFT code.", "As the Fermi level rises through the gap, the defect's charge goes from 0 to −1, then −2. (0/−1) is shallow: no deeper state of its hole was found, and a hydrogen-like model with a calculated band mass of 0.76 free-electron masses binds it by roughly 0.015 eV. (−1/−2) is shallow: no deeper state of its hole was found, and a hydrogen-like model with a calculated band mass of 0.76 free-electron masses binds it by roughly 0.058 eV. No positive state was found to be stable in the gap (though the crossing (+2/−2) lies only 0.03 eV inside the valence band).", "Counting from the valence-band top, the study from r²SCAN's energies, in the same gap, has (0/−1) shallow, about 0.015 eV from the valence-band top by a hydrogen-like model; (−1/−2) shallow, about 0.058 eV from the valence-band top by a hydrogen-like model.", "At a charge of −2, its 6 nearest N (at first 2.33 Å away) move about 0.15 Å outwards, and its 6 nearest Zn (at first 2.76 Å away) move about 0.45 Å inwards.", "In HSE06 some of the charge is in a band at a charge of −1, so that state is left out.", "At a charge of +2, HSE06 leaves a force of 1.6 eV/Å, net of any in the perfect cell, on an atom of a localised state that misses being stable by 0.18 eV, so that state might gain up to some tenths of an eV by relaxing.", "These further numbers aren't settled. A state at a charge of −1 isn't counted, since some of the charge is in a band. If it is counted, then by HSE06's own states, at +2, −1 and −2, (−1/−2) lies 0.13 eV above the valence-band top. The energy of so spread a hole depends on the cell. At its one k-point, the perfect crystal's highest filled level lies 0.15 eV below the valence-band top, and the hole gains up to 0.13 eV by exchange with itself.", "The study in r²SCAN has these doubts, which the hybrid hasn't tested. With the Fermi level at the valence-band top, Zn on Mg's site and a distant vacancy of Zn together cost 0.5 eV less, so there this vacancy may turn into such a pair.", "The remaining notes are on the crystal's structure and ground state.", "At its size, the gap in r²SCAN is typically 20 to 40% too narrow, by our tests, and can be under half the real one."], "on_the_method": {"known_error": "This sort of defect wasn't checked systematically, but donors' levels deeper than 0.1 eV were 0.3 eV from measured ones on average, and anion vacancies' 0.5 eV."}}, "run_times": {"this_property": ["Our DFT code, r²SCAN single point (5 atoms, 196 k-points): 4 s on 4 vCPUs (AMD EPYC).", "Our DFT code, HSE06 single point (5 atoms, 320 k-points): 12 s on 16 vCPUs (AMD EPYC).", "Our DFT code, r²SCAN single point with band energies (5 atoms, 375 k-points, bands at 4 k-points): 5 s on 4 vCPUs (AMD EPYC).", "Our DFT code, r²SCAN DFPT Γ-point phonons, permittivity and Born charges with their ground state (5 atoms, 847 k-points, further k-points of its own for the field's response): 34 s on 4 vCPUs (Intel Xeon 6975P-C).", "pydefect, finite-size charge corrections, 20 runs: 2 to 4 s each on 4 vCPUs, summing to 50 s.", "Its runs, timed or not, include those on the perfect crystal, and the semilocal search for the defect's structures."]}}